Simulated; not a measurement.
{"formula": "SrY2O4", "space_group": "Cmcm", "property": "point defect", "of": {"defect": "Cl on O's site", "site": ["O", "4c", 0, 0.4545, 0.25]}, "method": {"name": "r²SCAN supercell at one k-point, searched from several starting structures in PBEsol, corrected for its size, and set against HSE06's band edges", "program": "VASP 6.6.1, with our DFT code for the band edges and the permittivity, and pydefect 0.10.1 for the correction"}, "notes": ["Charges from +1 to −1 were calculated, in a supercell of 70 atoms whose images lie 10.1 Å apart. There, at one mean-value k-point, away from Γ, VASP relaxed twelve defect structures with PBEsol, and then, with r²SCAN, the best at each charge that the defect held. A relaxation stops, often at its first step in the second functional, once it is predicted to gain under 4 meV more in the first or 8 meV in the second, and that gain is counted. One that runs out of steps may have up to 50 meV left. The size correction (after Kumagai and Oba) uses a static permittivity of 16.2 to 19.2 by axis. Of three sites it is on the one that is lowest at a charge of +1, by 0.07 and 0.33 eV in PBEsol. Its other charges were started only there, and on another site its levels may differ.", "The remaining notes are on the crystal's structure and ground state.", "The gap in r²SCAN is typically 20 to 30% too narrow, by our tests."], "caution": "Some of these results are doubtful; see the notes after them.", "structure": {"cell": {"a": 3.363, "b": 11.15, "c": 11.096}, "sites": [["Sr", "4c", 0, 0.1128, 0.25], ["Y", "8f", 0, 0.3669, 0.0727], ["O", "4a", 0, 0, 0], ["O", "4c", 0, 0.4545, 0.25], ["O", "8f", 0, 0.2645, 0.6087]], "relaxed_in": "r²SCAN", "starting_structure": "a calculated one from the Alexandria database"}, "values": {"host_band_gap_eV": 4.7, "stable_charges": [1, 0], "transition_levels": [{"charges": "+1/0", "above_valence_band_eV": 4.67, "below_conduction_band_eV": 0.03, "kind": "shallow donor"}], "formation_energy_with_fermi_level_at_valence_band_top_eV": {"+1": -2.2, "0": 2.47}, "formation_energy_with_fermi_level_in_mid_gap_eV": 0.15, "growth_for_these_energies": {"favours_the_defect": "most", "chemical_potentials_from_elements_at_0_K_eV": {"Cl": -4.38, "O": -5.95}, "in_equilibrium_with": ["the phases into which the crystal would decompose, in its place", "elemental Sr", "solid SrO from the Materials Project", "solid Sr₄OCl₆ from the Materials Project"]}}, "ground_state": {"method": "r²SCAN", "program": "our DFT code", "energy_above_hull_meV_per_atom": 32, "magnetic_order": "none"}, "notes_on_the_results": {"notes": ["Aligned by the mean electrostatic potential, HSE06's valence-band top lies 0.76 eV below r²SCAN's, and its conduction-band bottom 0.26 eV above r²SCAN's, whose gap is 3.68 eV with the supercell's settings. Unless it is said below, a deep level stays put while those edges move, so its depth changes by that edge's shift.", "The level (+1/0) is shallow: no deeper state of its electron was found by a search that began in PBEsol, and a hydrogen-like model with a calculated band mass of 0.72 free-electron masses binds it by roughly 0.03 eV.", "At a charge of +1, it has 2 Y at 2.56 Å and 2 Sr at 2.75 Å, where O had 2 Y at 2.20 Å and 2 Sr at 2.44 Å.", "These energies put the crystal 22 meV per atom above its competing phases of other formulas, which is within the functional's error, so it is taken as level with them, which narrows the chemical potentials' range or fixes them.", "At a charge of −1 the extra electrons spread widely from each of the search's usual starting structures that settled in PBEsol, whose conduction band lies too low. So four distorted starting structures were relaxed again at a k-point where that band lies 0.72 eV higher. None gave a settled structure with those electrons localised in the gap. A DX centre isn't ruled out.", "Cl₂ and O₂ are taken as no richer than at 1000 K and 1 bar, and all else is at 0 K. With the Fermi level less than 2.20 eV above the valence-band top its energy is below zero, so it would form until it had pushed the Fermi level back.", "Only the nearest neighbours are listed, so longer bonds may be left out. HSE06 often makes so wide a gap too narrow, by a few tenths of an eV or, in the widest, by over 2 eV, so levels may lie further from one edge or both than is given, and one just inside the true gap may be missed. The edges' error also passes into the formation energies of charged states, and of those with a shallow or localised carrier.", "The remaining notes are on the crystal's structure and ground state.", "The crystal lies 32 meV per atom above another structure of this formula, a measured one (COD 2002282) in space group Pnma."], "on_the_method": {"known_error": "Twenty donors' levels were 0.15 eV from measured ones on average, but the seven deeper than 0.1 eV were 0.4 off and the worst 1.4; formation energies were 0.5 eV off for Schottky and Frenkel pairs, nearly all in halides, and a like calculation of neutral oxygen vacancies was 0.8 eV off."}}, "run_times": {"this_property": ["Our DFT code, r²SCAN single point (14 atoms, 48 k-points): 9 s on 4 vCPUs (AMD EPYC).", "Our DFT code, HSE06 single point with band energies (14 atoms, 24 k-points, bands at 1 k-point): 30 s on 16 vCPUs (AMD EPYC).", "Our DFT code, r²SCAN single point with band energies (14 atoms, 96 k-points, bands at 4 k-points): 13 s on 4 vCPUs (AMD EPYC).", "Our DFT code, r²SCAN DFPT Γ-point phonons, permittivity and Born charges with their ground state (14 atoms, 48 k-points, further k-points of its own for the field's response): 28 s on 16 vCPUs (AMD EPYC).", "pydefect, finite-size charge corrections, 14 runs: 2 to 3 s each on 4 vCPUs (AMD EPYC), summing to 36 s.", "Its runs, timed or not, include those on the perfect crystal, and any on an element, but not those behind its hull of competing phases."]}}